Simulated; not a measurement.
{"formula": "HgGaPaCl6", "space_group": "P-31c", "property": "Bader charges", "method": {"name": "r²SCAN+rVV10, with Bader's analysis of the density", "program": "our DFT code", "known_error": "In our tests on over 100 crystals, our DFT code's and VASP's mean charges of an element differed by 0.01 e in the median, and by about 0.3 e at most, in perchlorates, where our DFT code's match a calculation with all the electrons."}, "notes": ["A Bader charge is not an oxidation state: in a salt it's usually smaller, and in an alloy it also counts how the atoms share the space.", "Our own script averages the atoms' charges, and gives any maximum of the density on a bond between two like atoms of a non-metal or metalloid to those atoms.", "The values leave out spin–orbit coupling.", "The remaining notes are on the crystal's structure and ground state.", "Few compounds of Pa have been made, so a missing competing phase is likelier than usual.", "Where empty 5f levels set the gap, that in r²SCAN+rVV10 can be far narrower than a hybrid functional's, and we haven't tested it against measurement.", "With spin–orbit coupling a gap in r²SCAN+rVV10 is usually too narrow, so it needn't be nearer the real one than the gap without."], "caution": "The crystal's structure or ground state is in some doubt; see the notes after the results.", "values": {"mean_charges_e": {"Hg": 0.08, "Ga": 0.8, "Pa": 2.63, "Cl": -0.59}, "mean_basin_volumes_Å3": {"Hg": 42.2, "Ga": 24.2, "Pa": 17.9, "Cl": 34.1}}, "structure": {"cell": {"a": 7.502, "c": 12.62}, "sites": [["Hg", "2b", 0, 0, 0], ["Ga", "2c", "1/3", "2/3", 0.25], ["Pa", "2d", "2/3", "1/3", 0.25], ["Cl", "12i", 0.0394, 0.4042, 0.6333]], "relaxed_in": "r²SCAN+rVV10", "starting_structure": "a calculated one from the Alexandria database"}, "ground_state": {"method": "r²SCAN+rVV10", "program": "our DFT code", "energy_above_hull_meV_per_atom": 150, "magnetic_order": "none"}, "notes_on_the_results": {"notes": ["The basins leave out 6% of the cell, where the density is under 0.001 electrons per bohr³.", "The remaining notes are on the crystal's structure and ground state.", "The crystal's relaxation moved far from the starting structure.", "The crystal's strongest bonds, judged by their lengths, formed layers before its relaxation, and now form a three-dimensional network."]}, "run_times": {"this_property": ["Our DFT code, r²SCAN+rVV10 single point with Bader charges (18 atoms, 75 k-points): 16 s on 16 vCPUs (Intel Xeon)."]}}